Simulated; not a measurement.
{"formula": "FePd2Cu", "space_group": "I4/mmm", "property": "magnetocrystalline anisotropy and orbital moments", "method": {"name": "r²SCAN with spin–orbit coupling, in the projected form, by second variation, summed by tetrahedra", "program": "dft", "known_error": "On 20 ferromagnetic metals in our tests, given their measured structures and orders, it had the measured easy direction for 16 and the anisotropy constant within a factor of two for 10, but another order can reverse its sign. r²SCAN has no unique form for spins that can tilt. On 60 random magnets with small cells, in the DFT code but with smearing, older PAW data and coarser k-meshes, the spin–orbit part in its multicollinear form, which we trust less, differed from the projected form's by a median of 21%, and had the other sign for 6. In the projected form, second variation came within 10% of self-consistent runs for 56 of the 58 of those that had both."}, "notes": ["The remaining notes are on the crystal's structure and ground state.", "r²SCAN can give a metal moments that are too large, or that the real one lacks, and can choose the wrong order."], "values": {"anisotropy_constant_MJ_per_m3": -0.66, "anisotropy_energy_meV_per_magnetic_atom": -0.22, "easy_plane_at_right_angles_to": "c", "direction_is_clear_of_the_k_point_error": true, "field_that_turns_it_out_of_the_plane_T": 1.9, "spin_magnetisation_T": 0.85, "orbital_moments_μB": {"spins along c": {"Fe": 0.066, "Pd": 0.027, "Cu": 0.004}, "spins along a": {"Fe": 0.06, "Pd": 0.028, "Cu": 0.003}}}, "structure": {"cell": {"a": 3.945, "c": 6.937}, "sites": [["Fe", "2a", 0, 0, 0], ["Pd", "4d", 0, 0.5, 0.25], ["Cu", "2b", 0, 0, 0.5]], "relaxed_in": "r²SCAN", "starting_structure": "a calculated one from the Alexandria database"}, "ground_state": {"method": "r²SCAN", "program": "dft", "energy_above_hull_meV_per_atom": 0, "magnetic_order": "ferromagnetic"}, "notes_on_the_results": {"notes": ["Spin–orbit coupling is added to the collinear state by second variation. In r²SCAN the spin moments within atomic spheres are Fe 3.45, Pd 0.29, Cu 0.04 μB.", "The spins lie in the plane at right angles to c. Along c they cost 0.222 meV per magnetic atom more, so K = −0.66 MJ/m³, to within about 0.03 from the k-points and how they are summed.", "In meV per magnetic atom, the energy along a less that along c is made of −0.229 from spin–orbit coupling in second variation with smearing, +0.004 from removing the smearing and +0.002 from the dipolar fields between the atoms (without a sample's shape). Half the change in each element's spin–orbit energy is Fe −0.025, Pd −0.190, Cu −0.013. That splits what two elements cause together equally between them, and would add up to the first part if second order were exact.", "Orbital moments are means over a site's atoms, projected on orthogonalised (Löwdin) atomic orbitals, in second variation, and positive where parallel to the atom's spin.", "As a magnet it has no easy axis, and so no magnetic hardness.", "The dipolar part is summed over the spin density of the run without spin–orbit coupling. It leaves out each atom's field on itself, taking an atom to be all the points that lie nearest to it.", "In its projected form, r²SCAN sees the spin density only along the direction that is being tested, so a tilt of the spins away from that direction has no exchange field.", "The finest k-mesh has 3,456 points. The directions' energies are summed on it by tetrahedra, which have no smearing but converge more slowly with the k-mesh. The density, the spin and orbital moments and the elements' shares have a Gaussian smearing of 0.1 eV. The PAW data and the cutoff, of 561 eV, are the defaults of the DFT code.", "The anisotropy is for 0 K, and includes the dipolar energy. We haven't tested the orbital moments against measurements. The anisotropy belongs to the distorted crystal, and can be quite different in space group Fm-3m, with which the relaxation began.", "The remaining notes are on the crystal's structure and ground state.", "The crystal's relaxation began in space group Fm-3m with 4 atoms in the primitive cell, and didn't keep that symmetry."]}, "run_times": {"this_property": ["r²SCAN single point (8 atoms, 432 k-points, spin-polarised): 14 s on 4 vCPUs (Intel Xeon).", "NumPy and SciPy, dipolar sum over the spin density: 2 s on 4 vCPUs (Intel Xeon).", "r²SCAN single point with force-theorem magnetic anisotropy, continued from the converged state (8 atoms, 432 k-points, 3,456-point k-mesh for the non-self-consistent bands, spin-polarised): 4.0 min on 4 vCPUs (Intel Xeon).", "Together these used 17 vCPU-minutes."]}}